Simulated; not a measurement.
{"formula": "ScCu8In3", "space_group": "R3m", "property": "optical response and colour of a metal", "method": {"name": "r²SCAN", "program": "dft", "known_error": "In our tests on 21 metals, its reflectance near 633 nm missed the measured one by 4 percentage points in the median, but by 19 to 28 in copper, TiN and AuAl₂, and in an earlier test by 38 in VN."}, "notes": ["The spectrum is that of independent particles, without local fields or spin–orbit coupling. The free electrons' damping isn't calculated, but taken as 0.1 eV. The transitions between bands are smeared by 0.1 eV, and their lifetimes, which would smooth peaks and dips, are left out.", "A reflectance is a flat surface's at normal incidence, and the colour is that of its mirror reflection in daylight. They and ε are means over polarisations. The film is free-standing and has that mean ε, and the sunlight is AM1.5G. The sphere is far smaller than the wavelength, and a value for a range is a mean over photon energy.", "r²SCAN puts the filled d bands of Cu too high, so any transitions from them begin too low, in a true metal by some tenths of an eV.", "The lowest plasmon is taken as the first energy at which ε₁ rises through zero with an ε₂ under 2, or under 5 if that zero is sharp. The strongest peak of energy loss can lie far higher. Over 8 eV ε₁ often grazes zero, so the plasmon can be many eV wide, and another zero could have counted. Its energy hasn't been tested against measurement."], "structure": {"cell": {"a": 4.971, "c": 24.454}, "sites": [["Sc", "3a", 0, 0, 0], ["Cu", "3a", 0, 0, 0.1868], ["Cu", "3a", 0, 0, 0.687], ["Cu", "9b", 0.1669, 0.8331, 0.2704], ["Cu", "9b", 0.1666, 0.8334, 0.7701], ["In", "3a", 0, 0, 0.3736], ["In", "3a", 0, 0, 0.4987], ["In", "3a", 0, 0, 0.8759]], "relaxed_in": "r²SCAN", "starting_structure": "a calculated one from the Alexandria database"}, "values": {"unscreened_plasma_energy_of_free_electrons_eV": 3.89, "least_unscreened_plasma_energy_over_polarisations_eV": 3.61, "polarisation_of_plasmon_and_onset": "across c", "lowest_plasmon_eV": 12.94, "interband_onset_eV": null, "reflectance_percent": {"450 nm": 61, "550 nm": 66, "633 nm": 69, "650 nm": 69}, "permittivity_at_633_nm": {"ε1": -14, "ε2": 25}, "interband_ε2": {"0.5 eV": 84, "0.75 eV": 61, "1 eV": 71, "1.25 eV": 60, "1.5 eV": 44, "2 eV": 24, "3 eV": 14, "5 eV": 6.5}, "plasmonic_quality_−ε1/ε2_at_633_nm": 0.54, "colour_CIELAB": {"L*": 85, "a*": 1, "b*": 5, "C*": 5}, "sunlight_absorbed_by_an_opaque_piece_percent": 32, "daylight_through_a_10_nm_film_percent": 20, "width_of_hyperbolic_range_eV": 0.0, "absorption_of_a_small_sphere_in_water_um2_per_um3": {"400 to 700 nm": 14, "700 to 1350 nm": 2.8}, "mean_interband_ε2_from_800_to_2500_nm": 63}, "ground_state": {"method": "r²SCAN", "program": "dft", "energy_above_hull_meV_per_atom": 5, "magnetic_order": "none"}, "notes_on_the_results": {"notes": ["The free electrons' plasma energy is 3.89 eV (4.0 across c and 3.6 along c). The plasmon is given for light polarised across c, where the crystal conducts best. That polarisation's ε₁ first rises through zero at 0.43 eV, but with an ε₂ of 91 that is too damped to count as a plasmon. The lowest zero that is sharp, or has little loss, is the plasmon at 12.94 eV.", "Up to 8 eV, the mean ε₂ of the transitions between bands has a local peak of 84 at 0.5 eV. For light polarised across c, the ε₂ of the transitions between bands is already over 1 at 0.3 eV, the lowest energy that is looked at, so no onset is given. A clear window, in which it stays under 1 just above the plasmon, is looked for only where the plasmon lies under 5 eV.", "The absorption of a small sphere of it in water has no strong, clear peak between 0.5 and 5 eV, but rises to 82 μm² per μm³ by 5 eV. The sphere's plasmon needs ε₁ near −3.5 and a small ε₂.", "From 0.99 eV to 1.14 eV, ε₁ is negative for one polarisation and positive for another, and that is the widest of several such stretches. But to count as hyperbolic it has to be larger in size than ε₂ in both, and no such range is 0.05 eV wide. Within that stretch it comes nearest at 1.04 eV, where ε is 8.2 + 73i across c and −7.4 + 68i along c."]}, "run_times": {"this_property": ["r²SCAN single point with independent-particle optics (12 atoms, 392 k-points, 161 bands, k·p interpolation between the k-points): 3.0 min on 4 vCPUs (AMD EPYC)."]}}